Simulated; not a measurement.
{"reaction": "SeMe(NEtMe) → SeMe + NEtMe", "what": "Loss of NEtMe from (ethylmethylamido)(methyl)selenium as a radical, in the gas", "ligands": {"Me": "methyl", "NEtMe": "ethylmethylamido"}, "about": "Each species is calculated as one uncharged molecule in vacuum, in its lowest form found, whatever its form in a real solid, liquid or vapour. Molecules are chosen to fill series, and some have never been made.", "series": ["Loss of NEtMe from MMe(NEtMe) as a radical, in the gas", "Loss of X from SeMeX as a radical, in the gas", "Loss of NEtMe from Se(NEtMe)Z as a radical, in the gas"], "method": {"program": "The DFT code, in Gaussian basis sets, with all electrons and scalar relativity (X2C).", "structures": "Shapes, conformers and spins were searched with the learned potential OrbMol-v2. The lowest few of each spin were then relaxed in PBE0-D3(BJ), which also gave the harmonic vibrations. That used x2c-TZVPPall on C and H, and the energies' basis on other atoms.", "energies": "Single points on those structures, each with a search for lower electronic states, in x2c-TZVPPall (quadruple zeta from K on) with added diffuse functions, and with no counterpoise correction. Open shells are unrestricted, and so is a singlet where that lowers it. Each species has the spin that is lowest in ωB97M-V, which is the main method. ωB97M(2) is a double hybrid.", "CCSD(T)": "On restricted Hartree–Fock orbitals, in x2c-TZVPPall, plus MP2's change on going to x2c-QZVPPall with added diffuse functions. Hf to Hg instead have cc-pwCVTZ-PP and cc-pwCVQZ-PP, with core potentials. The valence is correlated, with any shells just under it, and the rest is frozen. It isn't extrapolated to a complete basis.", "thermal_terms": "An ideal gas at 1 bar, of rigid rotors with PBE0-D3(BJ)'s unscaled harmonic vibrations. The entropy of modes under about 100 cm⁻¹ is damped by Grimme's formula. Only one conformer counts, so entropies and free energies of floppy molecules are rough. All the methods share these terms, and the spin–orbit shift.", "charges_and_bond_orders": "Intrinsic charges and spin populations come from the DFT code's own form of intrinsic atomic orbitals, and bond orders are Wiberg–Mayer indices in similar orbitals.", "spin_orbit_coupling": "Only degenerate radicals' first-order lowering is counted, from their PBE0 orbitals, or for a free atom from the DFT code's built-in PBE atom."}, "check_against_measurements": "This reaction counts as unchecked, as the check had too few cases like it. On 36 measured main-group bond enthalpies (nearly all to H, halogens or alkyls, and none of them to Ga or In), ωB97M-V is off by a mean of 10 kJ/mol (3.1%), and passes the marks that were set beforehand.", "check_of_the_search": "Of 139 random reactions that were searched again, with 2.5 times the effort and other random starts, 0 of 263 species and 2 of 32 saddles came out over 4 kJ/mol lower. The largest fall in a barrier was 41 kJ/mol (13%). The reaction enthalpies moved by a mean of 0.1 kJ/mol (0.04%). That leaves out 1 whose repeat hadn't ended.", "products_less_reactants": {"enthalpy_at_298_K_kJ_per_mol": {"ωB97M-V": 194.6, "PBE0-D3(BJ)": 191.6, "r²SCAN-D4": 178.2, "ωB97M(2)": 209.0, "CCSD(T)": 204.9}, "agreement": "The 5 values agree on its sign. They span 31 kJ/mol, or 16% of ωB97M-V's.", "its_parts_kJ_per_mol": {"ωB97M-V electronic energy": 219.8, "spin–orbit shift": -10.4, "PBE0-D3(BJ) zero-point energy": -17.9, "heating to 298 K": 3.1}, "PBE0-D3(BJ)_entropy_at_298_K_J_per_mol_K": 178, "ωB97M-V_Gibbs_energy_at_1_bar_kJ_per_mol": {"298 K": 142, "500 K": 105, "700 K": 70}, "D3(BJ)_dispersion's_part_of_PBE0's_value_kJ_per_mol": 15.0}, "the_broken_bond_in_PBE0-D3(BJ)": {"ligand": "NEtMe", "distances_Å": {"Se–N": 1.843}, "bond_order": 0.95, "relaxed_force_constant_N_per_m": 276, "ligand's_intrinsic_charge_e": -0.19, "ligand's_Bader_charge_e": -0.34, "electronic_energy_to_part_the_unrelaxed_fragments_kJ_per_mol": 222, "their_relaxation_afterwards_kJ_per_mol": {"the rest": 0, "the ligand": -5}}, "ceilings_on_the_rate": {"method": "A rough ceiling, as no path was searched: the equilibrium constant, times the rate at which the two products would rejoin if every collision of hard spheres 5 Å across did so, and at most kT/h. A barrier to rejoining, a change of spin or the need to line up makes the real rate lower, perhaps by powers of ten. It's the forward rate alone, in the high-pressure limit, so a small molecule at a reactor's pressure can be far slower, and a surface far faster. The rates aren't checked against measurements, and an error of 10 kJ/mol changes one 8-fold at 300 °C. The methods share their entropies, whose error can be tenfold too, and isn't in the spread.", "200 °C": {"log10_of_the_rate_per_s": {"ωB97M-V": -2.4, "PBE0-D3(BJ)": -2.0, "r²SCAN-D4": -0.6, "ωB97M(2)": -4.0, "CCSD(T)": -3.5}, "spread_across_methods_in_powers_of_ten": 3.4, "in_ωB97M-V": {"set_by": "the products' parting", "ΔH_kJ_per_mol": 194, "log10_of_the_prefactor_of_exp(−ΔH/RT)_per_s": 19.0}}, "300 °C": {"log10_of_the_rate_per_s": {"ωB97M-V": 1.3, "PBE0-D3(BJ)": 1.6, "r²SCAN-D4": 2.8, "ωB97M(2)": 0.0, "CCSD(T)": 0.4}, "spread_across_methods_in_powers_of_ten": 2.8, "in_ωB97M-V": {"set_by": "the products' parting", "ΔH_kJ_per_mol": 193, "log10_of_the_prefactor_of_exp(−ΔH/RT)_per_s": 18.9}}, "400 °C": {"log10_of_the_rate_per_s": {"ωB97M-V": 3.9, "PBE0-D3(BJ)": 4.2, "r²SCAN-D4": 5.2, "ωB97M(2)": 2.8, "CCSD(T)": 3.1}, "spread_across_methods_in_powers_of_ten": 2.4, "in_ωB97M-V": {"set_by": "the products' parting", "ΔH_kJ_per_mol": 192, "log10_of_the_prefactor_of_exp(−ΔH/RT)_per_s": 18.9}}}, "species": [{"species": "SeMe(NEtMe)", "name": "(ethylmethylamido)(methyl)selenium", "formula": "C4H11NSe", "spin": "singlet", "starts_relaxed": {"by the learned potential": 32, "by DFT, until clearly higher": 3}, "in_PBE0-D3(BJ)": {"bonds_to_the_centre": [{"ligand": "Me", "count": 1, "distances_Å": {"Se–C": 1.951}, "bond_order": 0.97, "relaxed_force_constant_N_per_m": 241, "ligand's_intrinsic_charge_e": -0.1}, {"ligand": "NEtMe", "count": 1, "distances_Å": {"Se–N": 1.843}, "bond_order": 0.95, "relaxed_force_constant_N_per_m": 276, "ligand's_intrinsic_charge_e": -0.19}], "angles_degrees": {"C–Se–N": [103]}, "centre's_charge_e": {"intrinsic": 0.29, "Bader": 0.45}, "dipole_moment_D": 1.74, "highest_filled_level_eV": -6.16, "orbital_gap_eV": 5.85, "zero_point_energy_kJ_per_mol": 387.9, "entropy_at_298_K_J_per_mol_K": 390, "strongest_harmonic_infrared_bands_[cm⁻¹,km/mol]": [[1409, 28], [2953, 47], [2971, 74], [3060, 58], [3136, 50]], "atoms_Å": "Se 0.000 0.000 0.000; C 1.137 0.663 1.441; H 1.813 -0.111 1.797; H 1.720 1.470 0.997; H 0.541 1.063 2.259; C -2.924 -0.022 1.425; C -1.836 -0.965 1.884; N -0.928 -1.366 0.819; C -0.087 -2.477 1.213; H -3.491 -0.463 0.604; H -3.609 0.187 2.248; H -2.508 0.924 1.077; H -1.291 -0.531 2.739; H -2.292 -1.889 2.255; H 0.549 -2.770 0.379; H 0.555 -2.254 2.079; H -0.723 -3.325 1.482"}}, {"species": "SeMe", "name": "methylselenium", "formula": "CH3Se", "spin": "doublet", "⟨S²⟩_in_ωB97M-V": 0.753, "starts_relaxed": {"by the learned potential": 16, "by DFT, until clearly higher": 3}, "in_PBE0-D3(BJ)": {"bonds_to_the_centre": [{"ligand": "Me", "count": 1, "distances_Å": {"Se–C": 1.932}, "bond_order": 1.06, "relaxed_force_constant_N_per_m": 264, "ligand's_intrinsic_charge_e": -0.04}], "centre's_charge_e": {"intrinsic": 0.04, "Bader": 0.06}, "centre's_intrinsic_spin_population": 0.99, "dipole_moment_D": 1.49, "highest_filled_level_eV": -6.3, "orbital_gap_eV": 2.54, "zero_point_energy_kJ_per_mol": 92.3, "entropy_at_298_K_J_per_mol_K": 254, "strongest_harmonic_infrared_bands_[cm⁻¹,km/mol]": [[520, 29], [1366, 6], [1459, 12], [3056, 5], [3144, 7]], "atoms_Å": "Se 0.000 0.000 0.000; C -0.362 -0.458 -1.841; H -1.317 -0.046 -2.160; H 0.434 0.002 -2.432; H -0.327 -1.535 -1.984"}}, {"species": "NEtMe", "name": "ethylmethylaminyl radical", "formula": "C3H8N", "smiles": "CC[N]C", "spin": "doublet", "⟨S²⟩_in_ωB97M-V": 0.754}], "run_times": ["search over shapes, conformers and spins, with the learned potential OrbMol-v2, 3 runs (5 to 17 atoms): 17 to 85 s each on 4 vCPUs (AMD EPYC, Intel Xeon).", "PBE0-D3(BJ) relaxations and vibrations, in the DFT code (17 atoms): 245 s on 8 vCPUs (AMD EPYC).", "single points in four functionals, with PBE0's charges and bond orders, in the DFT code (17 atoms): 90 s on 8 vCPUs (AMD EPYC).", "PBE0-D3(BJ) relaxations and vibrations, in the DFT code, 2 runs (5 to 12 atoms): 32 to 79 s each on 4 vCPUs (AMD EPYC).", "single points in four functionals, with PBE0's charges and bond orders, in the DFT code, 2 runs (5 to 12 atoms): 34 to 47 s each on 4 vCPUs (AMD EPYC).", "CCSD(T) in a triple-zeta basis, and MP2 in a quadruple-zeta one, in the DFT code (17 atoms): 209 s on 16 vCPUs (AMD EPYC).", "CCSD(T) in a triple-zeta basis, and MP2 in a quadruple-zeta one, in the DFT code (5 atoms): 53 s on 4 vCPUs (AMD EPYC).", "CCSD(T) in a triple-zeta basis, and MP2 in a quadruple-zeta one, in the DFT code (12 atoms): 94 s on 8 vCPUs (AMD EPYC).", "PBE0-D3(BJ) single points of the two unrelaxed fragments, in the DFT code (5 atoms): 15 s on 4 vCPUs (AMD EPYC)."]}